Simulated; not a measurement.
{"reaction": "AlCp3 + H2O → AlCp2(OH) + CpH", "what": "Exchange of Cp in tris(cyclopentadienyl)aluminium with H2O, in the gas", "ligands": {"Cp": "cyclopentadienyl", "OH": "hydroxo"}, "about": "Each species is calculated as one uncharged molecule in vacuum, in its lowest form found, whatever its form in a real solid, liquid or vapour. Molecules are chosen to fill series, and some have never been made.", "series": ["Exchange of Cp in MCp3 with H2O, in the gas", "Exchange of X in AlX3 with H2O, in the gas"], "method": {"program": "The DFT code, in Gaussian basis sets, with all electrons and scalar relativity (X2C).", "structures": "Shapes, conformers and spins were searched with the learned potential OrbMol-v2. The lowest few of each spin were then relaxed in PBE0-D3(BJ), which also gave the harmonic vibrations. That used x2c-TZVPPall on C and H, and the energies' basis on other atoms.", "energies": "Single points on those structures, each with a search for lower electronic states, in x2c-TZVPPall (quadruple zeta from K on) with added diffuse functions, and with no counterpoise correction. Open shells are unrestricted, and so is a singlet where that lowers it. Each species has the spin that is lowest in ωB97M-V, which is the main method. ωB97M(2) is a double hybrid.", "CCSD(T)": "On restricted Hartree–Fock orbitals, in x2c-TZVPPall, plus MP2's change on going to x2c-QZVPPall with added diffuse functions. Hf to Hg instead have cc-pwCVTZ-PP and cc-pwCVQZ-PP, with core potentials. The valence is correlated, with any shells just under it, and the rest is frozen. It isn't extrapolated to a complete basis.", "thermal_terms": "An ideal gas at 1 bar, of rigid rotors with PBE0-D3(BJ)'s unscaled harmonic vibrations. The entropy of modes under about 100 cm⁻¹ is damped by Grimme's formula. Only one conformer counts, so entropies and free energies of floppy molecules are rough. All the methods share these terms, and the spin–orbit shift.", "charges_and_bond_orders": "Intrinsic charges and spin populations come from the DFT code's own form of intrinsic atomic orbitals, and bond orders are Wiberg–Mayer indices in similar orbitals.", "spin_orbit_coupling": "Only degenerate radicals' first-order lowering is counted, from their PBE0 orbitals, or for a free atom from the DFT code's built-in PBE atom."}, "check_against_measurements": "This reaction counts as unchecked, as the check had too few cases like it. On 30 measured exchange enthalpies (nearly all the mean, per ligand, of replacing all of a centre's halides, methyls or hydrides with HF or water), ωB97M-V is off by a mean of 5 kJ/mol (11%), and passes the marks that were set beforehand.", "check_of_the_search": "Of 139 random reactions that were searched again, with 2.5 times the effort and other random starts, 0 of 263 species and 2 of 32 saddles came out over 4 kJ/mol lower. The largest fall in a barrier was 41 kJ/mol (13%). The reaction enthalpies moved by a mean of 0.1 kJ/mol (0.04%). That leaves out 1 whose repeat hadn't ended.", "products_less_reactants": {"enthalpy_at_298_K_kJ_per_mol": {"ωB97M-V": -81.0, "PBE0-D3(BJ)": -67.4, "r²SCAN-D4": -76.6, "ωB97M(2)": -76.8, "CCSD(T)": -81.7}, "agreement": "The 5 values agree on its sign. They span 14 kJ/mol, or 18% of ωB97M-V's.", "its_parts_kJ_per_mol": {"ωB97M-V electronic energy": -82.1, "spin–orbit shift": 0.0, "PBE0-D3(BJ) zero-point energy": 6.6, "heating to 298 K": -5.5}, "PBE0-D3(BJ)_entropy_at_298_K_J_per_mol_K": 10, "ωB97M-V_Gibbs_energy_at_1_bar_kJ_per_mol": {"298 K": -84, "500 K": -88, "700 K": -92}, "D3(BJ)_dispersion's_part_of_PBE0's_value_kJ_per_mol": 18.9}, "barrier": {"path": "One step, in the reactant's spin, in which one molecule of the co-reactant binds to the centre, and passes a hydrogen to the leaving ligand's donor atom. No other mechanism was searched, and one may be faster. Any complex of the two reactants isn't calculated here. Where a Lewis acid meets a base such as NH3 or H2O, the barrier from their complex can be higher by 100 kJ/mol or more.", "search": "It's the lowest found in 32 tries with the learned potential OrbMol-v2, refined in PBE0-D3(BJ). Only the potential's own saddle, which lies close by, was followed downhill to both sides.", "check_against_measurements": "This kind of step is unchecked, as the check had no such case. A check on 9 measured activation energies (of β-hydride elimination from alkyls of B, Al and Ga, and of the decay of SiH4, Si2H6 and GeH4) missed its marks, as only 5 gave a saddle in PBE0. With ωB97M-V added for such saddles, 9 of the same cases give one, and ωB97M-V is off by a mean of 10 kJ/mol (6.3%), and most on Si2H6, whose saddle lies under its products. Its changes between like molecules are 83% off, and too few are clear for a verdict.", "notes": ["The saddle lies below the separate reactants, which first bind to each other."], "from_the_separate_reactants_to_the_saddle_without_tunnelling": {"enthalpy_at_298_K_kJ_per_mol": {"ωB97M-V": -32.8, "PBE0-D3(BJ)": -34.6, "r²SCAN-D4": -46.6, "ωB97M(2)": -29.0, "CCSD(T)": -31.0}, "agreement": "The 5 values agree on its sign. They span 18 kJ/mol, or 54% of ωB97M-V's.", "its_parts_kJ_per_mol": {"ωB97M-V electronic energy": -24.1, "spin–orbit shift": 0.0, "PBE0-D3(BJ) zero-point energy": -1.6, "heating to 298 K": -7.1}, "PBE0-D3(BJ)_entropy_at_298_K_J_per_mol_K": -173, "ωB97M-V_Gibbs_energy_at_1_bar_kJ_per_mol": {"298 K": 19, "500 K": 54, "700 K": 88}, "D3(BJ)_dispersion's_part_of_PBE0's_value_kJ_per_mol": -10.6}, "saddle_in_PBE0-D3(BJ)": {"imaginary_wavenumber_cm⁻¹": 930, "breaking": [{"bond": "O–H", "length_Å": 1.375, "order": 0.3}, {"bond": "Al–C", "length_Å": 3.277, "order": 0.02}], "forming": [{"bond": "C–H", "length_Å": 1.311, "order": 0.47}, {"bond": "Al–O", "length_Å": 1.784, "order": 0.61}], "moving_hydrogen's_intrinsic_charge_e": 0.31, "centre's_intrinsic_charge_e": 1.22, "atoms_Å": "Al 0.000 0.000 0.000; C 3.215 -0.619 0.129; C 2.483 -0.553 -1.097; C 1.861 0.692 -1.161; C 2.367 1.493 -0.064; C 3.202 0.721 0.687; H 3.971 -1.365 0.338; H 2.334 -1.375 -1.779; H 1.307 1.069 -2.013; H 2.090 2.517 0.136; H 3.683 1.011 1.609; C -0.961 2.413 -0.375; C -2.288 2.259 -0.696; C -2.923 1.499 0.326; C -1.993 1.179 1.286; C -0.709 1.695 0.863; H -0.223 2.971 -0.934; H -2.768 2.631 -1.590; H -3.962 1.200 0.327; H -2.164 0.623 2.197; H 0.071 1.971 1.566; C -0.370 -1.834 -1.997; C -0.242 -3.078 -1.437; C -1.109 -3.162 -0.303; C -1.771 -1.967 -0.165; C -1.282 -1.051 -1.184; H 0.129 -1.474 -2.886; H 0.405 -3.870 -1.788; H -1.230 -4.030 0.331; H -2.518 -1.718 0.574; H -1.916 -0.271 -1.597; O 0.824 -1.041 1.191; H 2.125 -0.997 0.751; H 0.498 -1.947 1.114"}}, "rates": {"method": "Transition-state theory for this one path, with no tunnelling or recrossing, for a free precursor molecule in 100 Pa of the co-reactant. It's capped where the step or its reverse would outrun the collisions of hard spheres 5 Å across. Where the two bind by over about 90 kJ/mol, most of the precursor can be held as their complex, and reacts more slowly than this. It's the forward rate alone, in the high-pressure limit, so a small molecule at a reactor's pressure can be far slower, and a surface far faster. The rates aren't checked against measurements, and an error of 10 kJ/mol changes one 8-fold at 300 °C. The methods share their entropies, whose error can be tenfold too, and isn't in the spread.", "200 °C": {"log10_of_the_rate_per_s": {"ωB97M-V": 4.6, "PBE0-D3(BJ)": 4.8, "r²SCAN-D4": 6.1, "ωB97M(2)": 4.1, "CCSD(T)": 4.4}, "spread_across_methods_in_powers_of_ten": 1.9, "in_ωB97M-V": {"set_by": "the saddle", "ΔH_kJ_per_mol": -33, "log10_of_the_prefactor_of_exp(−ΔH/RT)_per_s": 0.9}}, "300 °C": {"log10_of_the_rate_per_s": {"ωB97M-V": 4.0, "PBE0-D3(BJ)": 4.2, "r²SCAN-D4": 5.3, "ωB97M(2)": 3.7, "CCSD(T)": 3.9}, "spread_across_methods_in_powers_of_ten": 1.6, "in_ωB97M-V": {"set_by": "the saddle", "ΔH_kJ_per_mol": -33, "log10_of_the_prefactor_of_exp(−ΔH/RT)_per_s": 1.0}}, "400 °C": {"log10_of_the_rate_per_s": {"ωB97M-V": 3.7, "PBE0-D3(BJ)": 3.8, "r²SCAN-D4": 4.7, "ωB97M(2)": 3.4, "CCSD(T)": 3.5}, "spread_across_methods_in_powers_of_ten": 1.4, "in_ωB97M-V": {"set_by": "the saddle", "ΔH_kJ_per_mol": -32, "log10_of_the_prefactor_of_exp(−ΔH/RT)_per_s": 1.2}}}, "species": [{"species": "AlCp3", "name": "tris(cyclopentadienyl)aluminium", "formula": "C15H15Al", "spin": "singlet", "starts_relaxed": {"by the learned potential": 32, "by DFT, until clearly higher": 4}, "in_PBE0-D3(BJ)": {"bonds_to_the_centre": [{"ligand": "Cp", "count": 1, "binds": "by 1 of its 5 possible donor atoms", "distances_Å": {"Al–C": [2.033, 2.543, 2.744, 3.264, 3.364]}, "sum_of_those_bonds'_orders": 0.85, "relaxed_force_constant_N_per_m": 133, "ligand's_intrinsic_charge_e": -0.4}, {"ligand": "Cp", "count": 1, "binds": "by 2 of its 5 possible donor atoms", "distances_Å": {"Al–C": [2.114, 2.177, 2.738, 2.815, 3.1]}, "sum_of_those_bonds'_orders": 0.91, "ligand's_intrinsic_charge_e": -0.38}, {"ligand": "Cp", "count": 1, "binds": "by 2 of its 5 possible donor atoms", "distances_Å": {"Al–C": [2.086, 2.23, 2.706, 2.859, 3.103]}, "sum_of_those_bonds'_orders": 0.93, "ligand's_intrinsic_charge_e": -0.38}], "angles_degrees": {"Cp–Al–Cp": [117, 119, 123]}, "centre's_charge_e": {"intrinsic": 1.16, "Bader": 2.28}, "dipole_moment_D": 0.67, "highest_filled_level_eV": -6.25, "orbital_gap_eV": 5.48, "zero_point_energy_kJ_per_mol": 658.1, "entropy_at_298_K_J_per_mol_K": 510, "strongest_harmonic_infrared_bands_[cm⁻¹,km/mol]": [[479, 88], [776, 138], [787, 205], [823, 444], [1010, 117]], "atoms_Å": "Al 0.000 0.000 0.000; C 1.988 -0.421 -0.042; C 2.157 0.254 -1.323; C 2.690 1.499 -1.083; C 2.921 1.638 0.315; C 2.529 0.484 0.948; H 2.042 -1.499 0.054; H 1.920 -0.179 -2.283; H 2.884 2.256 -1.829; H 3.320 2.519 0.798; H 2.593 0.276 2.007; C -0.435 2.060 0.188; C -1.690 2.104 -0.458; C -2.651 1.557 0.394; C -2.024 1.155 1.578; C -0.652 1.450 1.486; H 0.470 2.568 -0.113; H -1.859 2.476 -1.459; H -3.696 1.415 0.158; H -2.501 0.665 2.415; H 0.074 1.425 2.286; C -0.485 -1.886 -1.879; C 0.137 -2.884 -1.138; C -0.341 -2.833 0.181; C -1.282 -1.803 0.281; C -1.379 -1.179 -1.029; H -0.313 -1.659 -2.921; H 0.905 -3.550 -1.503; H -0.013 -3.459 0.999; H -1.934 -1.597 1.114; H -2.185 -0.535 -1.344"}}, {"species": "H2O", "name": "water", "formula": "H2O", "smiles": "O", "spin": "singlet"}, {"species": "AlCp2(OH)", "name": "bis(cyclopentadienyl)(hydroxo)aluminium", "formula": "C10H11AlO", "spin": "singlet", "starts_relaxed": {"by the learned potential": 32, "by DFT, until clearly higher": 3}, "in_PBE0-D3(BJ)": {"bonds_to_the_centre": [{"ligand": "Cp", "count": 1, "binds": "by 2 of its 5 possible donor atoms", "distances_Å": {"Al–C": [2.167, 2.169, 2.863, 2.865, 3.211]}, "sum_of_those_bonds'_orders": 0.83, "ligand's_intrinsic_charge_e": -0.44}, {"ligand": "Cp", "count": 1, "binds": "by 5 of its 5 possible donor atoms", "distances_Å": {"Al–C": [2.215, 2.216, 2.274, 2.275, 2.33]}, "sum_of_those_bonds'_orders": 0.97, "ligand's_intrinsic_charge_e": -0.38}, {"ligand": "OH", "count": 1, "distances_Å": {"Al–O": 1.714}, "bond_order": 0.77, "relaxed_force_constant_N_per_m": 370, "ligand's_intrinsic_charge_e": -0.51}], "angles_degrees": {"Cp–Al–Cp": [123], "Cp–Al–O": [115, 123]}, "centre's_charge_e": {"intrinsic": 1.32, "Bader": 2.43}, "dipole_moment_D": 1.64, "highest_filled_level_eV": -6.4, "orbital_gap_eV": 6.07, "zero_point_energy_kJ_per_mol": 477.7, "entropy_at_298_K_J_per_mol_K": 435, "strongest_harmonic_infrared_bands_[cm⁻¹,km/mol]": [[462, 147], [749, 188], [780, 199], [789, 64], [841, 336]], "atoms_Å": "Al 0.000 0.000 0.000; C 2.986 1.040 0.559; C 2.039 1.267 1.561; C 0.856 1.741 0.965; C 1.103 1.807 -0.471; C 2.424 1.369 -0.677; H 3.973 0.627 0.710; H 2.169 1.075 2.616; H 0.033 2.217 1.477; H 0.490 2.337 -1.185; H 2.902 1.268 -1.641; C -1.727 0.316 -1.446; C -2.034 1.094 -0.309; C -2.117 0.229 0.802; C -1.894 -1.095 0.347; C -1.654 -1.041 -1.044; H -1.568 0.688 -2.446; H -2.116 2.169 -0.281; H -2.308 0.521 1.823; H -1.858 -1.982 0.959; H -1.402 -1.880 -1.673; O 0.998 -1.390 0.105; H 1.926 -1.228 0.274"}}, {"species": "CpH", "name": "cyclopentadiene", "formula": "C5H6", "smiles": "C1=CCC=C1", "spin": "singlet"}], "run_times": ["search over shapes, conformers and spins, with the learned potential OrbMol-v2, 4 runs (3 to 31 atoms): 13 to 381 s each on 4 vCPUs (AMD EPYC, Intel Xeon).", "PBE0-D3(BJ) relaxations and vibrations, in the DFT code (31 atoms): 589 s on 16 vCPUs (AMD EPYC).", "single points in four functionals, with PBE0's charges and bond orders, in the DFT code, 2 runs (31 to 34 atoms): 221 to 455 s each on 16 vCPUs (AMD EPYC, Intel Xeon).", "PBE0-D3(BJ) relaxations and vibrations, in the DFT code, 2 runs (3 to 11 atoms): 7 to 23 s each on 4 vCPUs (AMD EPYC).", "single points in four functionals, with PBE0's charges and bond orders, in the DFT code, 2 runs (3 to 11 atoms): 13 to 40 s each on 4 vCPUs (AMD EPYC).", "PBE0-D3(BJ) relaxations and vibrations, in the DFT code (23 atoms): 443 s on 8 vCPUs (AMD EPYC).", "single points in four functionals, with PBE0's charges and bond orders, in the DFT code (23 atoms): 186 s on 8 vCPUs (AMD EPYC).", "CCSD(T) in a triple-zeta basis, and MP2 in a quadruple-zeta one, in the DFT code, 3 runs (23 to 34 atoms): 23 to 119 s each on one H200.", "CCSD(T) in a triple-zeta basis, and MP2 in a quadruple-zeta one, in the DFT code (3 atoms): 3 s on 4 vCPUs (AMD EPYC).", "CCSD(T) in a triple-zeta basis, and MP2 in a quadruple-zeta one, in the DFT code (11 atoms): 24 s on 8 vCPUs (AMD EPYC).", "search for the saddle point, with the learned potential OrbMol-v2 (34 atoms): 1,262 s on 4 vCPUs (AMD EPYC).", "PBE0-D3(BJ) saddle search and vibrations, in the DFT code (34 atoms): 238 s on 16 vCPUs (AMD EPYC)."]}